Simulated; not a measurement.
{"material": "amorphous Al₇₈La₂₂ oxide", "nominal_atomic_percent": {"Al": 31.2, "La": 8.8, "O": 60.0}, "how_its_cells_were_made": "The learned potential PET-MAD-S 1.6 cooled 6 melts of about 100 atoms (starting temperature 3400 to 4200 K) at 74 to 92 K/ps, with its pressure corrected to DFT's, to 45% of their starting temperature, and then to 300 K in a few ps. VASP, in r²SCAN+rVV10 without spin, then relaxed each glass's atoms and volume at 0 K. Springs kept the hot anions from pairing. So fast a quench leaves more disorder than a real glass has, and the composition may really crystallise or unmix.", "cell": "Number 6 of 6. One cell's values scatter about the glass's.", "atoms_in_the_cell": {"Al": 31, "La": 9, "O": 60}, "structure": {"method": "A learned potential's quench, last relaxed in r²SCAN+rVV10 by our DFT code.", "cubic_cell_side_angstrom": 10.807, "positions_angstrom": {"Al": [[7.26, 5.26, 2.86], [2.92, 3.22, 4.64], [10.38, 0.55, 1.98], [5.73, 8.13, 0.28], [2.98, 8.9, 5.51], [5.25, 5.42, 1.21], [3.63, 7.89, 8.53], [2.26, 1.81, 2.07], [8.59, 5.87, 8.18], [10.2, 10.59, 9.13], [0.48, 7.49, 9.26], [6.61, 8.06, 3.08], [5.87, 5.38, 9.34], [5.5, 0.09, 6.83], [9.29, 8.0, 4.04], [2.39, 3.66, 7.79], [5.1, 2.73, 2.36], [8.57, 5.36, 5.21], [0.06, 9.12, 6.52], [3.07, 5.99, 5.79], [0.55, 2.44, 10.06], [3.18, 3.95, 0.03], [8.09, 3.09, 9.2], [7.54, 9.1, 8.63], [5.1, 2.71, 9.01], [0.75, 5.74, 4.07], [0.03, 2.78, 3.93], [1.38, 8.53, 2.88], [0.54, 6.11, 6.72], [10.22, 3.38, 7.26], [2.84, 7.03, 0.3]], "La": [[4.77, 10.53, 3.5], [10.07, 4.68, 0.85], [7.13, 0.4, 0.36], [2.2, 10.03, 0.07], [9.39, 8.27, 0.86], [5.99, 3.46, 5.9], [8.88, 0.76, 5.74], [2.32, 0.6, 7.39], [6.11, 7.28, 6.33]], "O": [[7.7, 5.35, 6.7], [6.12, 4.1, 2.03], [0.06, 4.35, 3.1], [0.74, 1.69, 1.18], [3.58, 7.67, 6.64], [8.0, 6.84, 4.44], [7.74, 4.86, 9.37], [1.54, 9.74, 5.92], [8.64, 2.65, 7.57], [0.21, 7.66, 7.53], [10.23, 6.54, 10.25], [2.34, 4.85, 4.43], [1.54, 6.91, 5.34], [4.04, 8.25, 10.62], [6.26, 9.48, 7.51], [5.9, 8.73, 4.51], [2.09, 5.28, 7.2], [7.06, 8.93, 10.32], [7.73, 4.21, 4.22], [10.45, 2.76, 5.64], [6.61, 0.96, 5.72], [3.53, 2.88, 1.45], [0.06, 9.1, 9.85], [2.19, 7.05, 9.44], [5.96, 1.26, 2.13], [1.75, 2.22, 3.73], [2.97, 2.82, 6.35], [5.81, 9.04, 1.79], [10.18, 5.12, 7.79], [3.09, 0.29, 1.88], [1.4, 3.9, 10.7], [8.17, 7.56, 8.14], [9.3, 10.8, 0.74], [1.72, 7.9, 1.25], [0.83, 2.88, 8.19], [4.06, 10.37, 5.88], [6.68, 2.22, 9.78], [5.06, 6.78, 8.53], [8.47, 10.56, 8.92], [10.29, 5.6, 5.35], [0.03, 7.33, 3.28], [5.6, 4.08, 8.04], [4.48, 2.67, 4.01], [0.39, 9.85, 2.31], [10.52, 10.63, 7.38], [5.93, 6.46, 2.67], [4.73, 5.43, 5.6], [8.27, 8.75, 2.81], [9.59, 9.11, 5.33], [3.02, 9.58, 8.63], [0.83, 0.76, 9.58], [3.28, 3.0, 9.19], [3.44, 5.58, 1.0], [2.88, 8.77, 3.76], [4.97, 4.24, 10.46], [4.85, 1.27, 7.95], [9.82, 1.44, 3.4], [9.58, 2.83, 10.17], [6.1, 6.44, 0.07], [8.52, 5.92, 1.84]]}}, "density": {"method": "The volume that VASP's r²SCAN+rVV10 gave after the learned potential's quench.", "known_error": "It was 4% from the measured density (root mean square) in 45 oxide glasses and dense films.", "g_per_cm3": 4.01}, "thermal_conductivity": {"method": "Calculated by the harmonic theory of Allen and Feldman, in r²SCAN+rVV10 without spin, by our plane-wave PAW DFT code. That relaxed the cell's atoms again at its volume, to 0.003 eV/Å, and found its force constants by perturbation theory, at 500 eV and Γ. They were interpolated to 4×4×4 wavevectors, with the long-ranged forces of the Born charges. A mode's diffusivity sums its couplings to the others by the heat flux, and we gave that sum's delta function a Gaussian's standard deviation of 1.3 meV, which is four spacings of the lower half of the modes. The modes have Bose–Einstein statistics, and the structure is frozen at every temperature. Anharmonicity, the long free paths of sound waves, any electrons' heat and a film's interfaces are left out.", "known_error": "It usually reads low, and it failed its check on films. For about 55 bulk oxide glasses at room temperature, it gave a median 0.8 of the measured value, and 0.65 to 1.1 for eight in ten. About a quarter of those were measured as diffusivities, which we multiplied by our own heat capacities. For 19 oxide and nitride films the median was 0.8 too, but that range was 0.5 to 1.6, and it predicted the changes between one laboratory's films no better than assuming none. In–Zn and In–Ga–Zn oxides read 0.45 to 0.75, and no oxide of Hf or Zr could be checked. Other temperatures are nearly unchecked, and the cold values can be much lower still, as Si₃N₄'s was at 100 K.", "at_300_k_w_per_m_k": 0.987, "along_x_y_and_z_at_300_k_w_per_m_k": [0.994, 0.941, 1.03], "by_temperature_w_per_m_k": {"100 K": 0.414, "150 K": 0.622, "200 K": 0.781, "250 K": 0.9, "300 K": 0.987, "400 K": 1.1, "500 K": 1.17, "600 K": 1.21}}, "dielectric_response": {"method": "Perturbation theory in r²SCAN+rVV10 by our DFT code, on a shifted 2×2×2 mesh, with the ions' part from the harmonic modes at Γ. One soft mode can dominate that part in a cell.", "known_error": "These weren't themselves checked against measurements. In 356 oxide cells both constants were a median 2% above those of a method in VASP, whose static constant erred by about 25% against measured oxides. That one was 1.6 to 1.8 times too high for five of nine films with much La or Zr, and only 0.4 to 0.6 of the four highest measured constants, those of Nb₂O₅, SrTa₂O₆, LaLuO₃ and a bismuth borate.", "electronic_dielectric_constant": 3.11, "static_dielectric_constant": 11.9, "mean_born_charges_e": {"Al": 2.71, "La": 3.92, "O": -1.99}}, "run_times": ["r²SCAN+rVV10 relaxation, perturbation theory with a field and Allen–Feldman sums in our DFT code (100 atoms): 404 s on 16 vCPUs (AMD EPYC)."]}